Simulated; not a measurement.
{"material": "amorphous Ta₀.₉Si₀.₁O₁.₇₈N₀.₄₅ on GaN", "family": "amorphous insulators on GaN and silicon carbide", "design": {"channel": "GaN", "host": "Ta", "guest": "Si", "share": 0.1, "nitrogen": 0.2}, "what": "one cell of amorphous Ta₀.₉Si₀.₁O₁.₇₈N₀.₄₅", "formula": "Ta28N14O55Si3", "method": "Quenched from the melt with the learned potential PET-MAD, which also gave the vibrations, and relaxed with its cell in r²SCAN (our DFT code). The gap with vibrations is from one snapshot, so its difference from the gap at rest is noisy. A gap is at Γ. It passes over one filled level for every 20 anions, and up to as many empty ones that are spread over fewer than ten atoms. The optical permittivity is from r²SCAN in VASP.", "check_against_measurements": {"summary": "Barriers for holes were compared with 18 photoemission values from three groups, mostly of simple oxides on GaN. A change of insulator within one group's values was 0.63 eV off, against 1.03 eV for predicting no change, but among the metal oxides alone it was hardly better than predicting no change. Barriers for electrons failed the same check (1.6 eV off, no better than no change), and oxynitrides, the interface's own dipole and the other properties are unchecked.", "properties": {"barrier for holes": {"bar": "missed, with an error in a change of 0.63 eV, where 0.5 was allowed and predicting no change gives 1.03", "least_change_taken_as_resolved": "0.65 eV"}}, "failed": {"barrier for electrons": "an error in a change of 1.63 eV, against a bar of 0.50 and 1.60 for predicting no change"}}, "known_limit": "Against 12 measured cases on GaN and SiC, ten of this method's conduction edges were within about 0.8 eV, as often high as low. MgO's was about 3 eV too low, and that of an oxide of Al and Ti 1.5 eV too high. So a change in the barrier for electrons between insulators was no better than predicting none.", "caveats": ["By our own rule, a cell is partly crystallised if its cations' strongest Bragg peak is over half a perfect crystal's. Glassy ones have 0.15 to 0.4 of it, and some lie between.", "The hybrid's gaps of these glasses can miss those of real films by about 2 eV either way. Silica's is 9.9 eV against a measured 8.9 (Afanas'ev and Stesmans, 2000), and MgO's barriers on GaN are 2.3 eV for holes and 0.1 for electrons, against a measured 1.2 and 2.8 (Supardan and colleagues, 2019)."], "quench_ps": 13.8, "partly_crystallised": false, "density_g_cm3": 6.462, "optical_permittivity_zz": 4.171, "gap_ev": {"r2scan": 2.949, "hse06": 3.784, "dielectric_dependent_pbe0": 4.458, "dielectric_dependent_pbe0_with_vibrations": 4.593}, "cations": {"Si": {"anions_around": 4.0, "median_bond_angstrom": 1.647}, "Ta": {"anions_around": 5.536, "median_bond_angstrom": 1.981}}, "largest_force_left_ev_angstrom": 0.022, "structure_from_learned_potential": {"lattice_angstrom": [[11.722, 0.0, 0.0], [0.0, 11.722, 0.0], [0.0, 0.0, 11.722]], "sites_fractional": [["O", 0.3049, 0.6845, 0.14], ["Ta", 0.4748, 0.8643, 0.5728], ["N", 0.2162, 0.6597, 0.6159], ["O", 0.3215, 0.1532, 0.3723], ["Ta", 0.4046, 0.1413, 0.5224], ["O", 0.3304, 0.9678, 0.121], ["N", 0.3041, 0.5917, 0.3776], ["Ta", 0.2397, 0.7275, 0.4486], ["O", 0.6286, 0.8629, 0.6176], ["O", 0.5268, 0.2403, 0.4546], ["Ta", 0.3591, 0.4514, 0.4487], ["N", 0.4664, 0.0007, 0.492], ["O", 0.0872, 0.8685, 0.1182], ["O", 0.7192, 0.8699, 0.3402], ["N", 0.1598, 0.4439, 0.6749], ["Ta", 0.3565, 0.6635, 0.9856], ["Ta", 0.1576, 0.2844, 0.5854], ["Ta", 0.864, 0.8565, 0.3637], ["N", 0.3667, 0.399, 0.292], ["Ta", 0.5691, 0.1911, 0.0522], ["O", 0.696, 0.2554, 0.1154], ["O", 0.1785, 0.4266, 0.4611], ["O", 0.8911, 0.3561, 0.0632], ["Si", 0.4163, 0.9514, 0.009], ["N", 0.0919, 0.0818, 0.1606], ["O", 0.5089, 0.1681, 0.2043], ["O", 0.8558, 0.5299, 0.2], ["O", 0.6843, 0.6513, 0.8654], ["O", 0.0858, 0.6523, 0.4303], ["O", 0.798, 0.9641, 0.0431], ["O", 0.688, 0.4081, 0.5858], ["N", 0.8317, 0.7863, 0.7219], ["Ta", 0.2701, 0.5416, 0.2167], ["N", 0.113, 0.5336, 0.2126], ["N", 0.9498, 0.4825, 0.4142], ["N", 0.5258, 0.4855, 0.4696], ["O", 0.7209, 0.6305, 0.6189], ["O", 0.8683, 0.7607, 0.4961], ["O", 0.2251, 0.8178, 0.3111], ["Ta", 0.9786, 0.5859, 0.2867], ["Ta", 0.7019, 0.9984, 0.9215], ["Ta", 0.6633, 0.7628, 0.7478], ["Si", 0.8484, 0.6894, 0.6121], ["O", 0.3206, 0.3054, 0.5436], ["O", 0.5409, 0.0133, 0.0365], ["O", 0.4585, 0.294, 0.0084], ["Ta", 0.3752, 0.2392, 0.2541], ["O", 0.9556, 0.9854, 0.4365], ["Ta", 0.1963, 0.9386, 0.2066], ["Ta", 0.635, 0.3594, 0.4386], ["O", 0.1707, 0.8676, 0.5424], ["O", 0.1269, 0.3385, 0.0215], ["O", 0.6529, 0.15, 0.9139], ["O", 0.9496, 0.5997, 0.6322], ["O", 0.2388, 0.0939, 0.5679], ["O", 0.6182, 0.8773, 0.8552], ["O", 0.1627, 0.2071, 0.7244], ["Ta", 0.2777, 0.5324, 0.7328], ["Ta", 0.0997, 0.0139, 0.5309], ["O", 0.2694, 0.1979, 0.9048], ["O", 0.3692, 0.8622, 0.6922], ["O", 0.3156, 0.4894, 0.0613], ["Si", 0.6138, 0.539, 0.9063], ["O", 0.9336, 0.7442, 0.2691], ["O", 0.9497, 0.1373, 0.0082], ["O", 0.7891, 0.2759, 0.4394], ["O", 0.6697, 0.405, 0.2866], ["Ta", 0.9392, 0.3177, 0.4265], ["O", 0.1519, 0.011, 0.355], ["O", 0.4191, 0.8131, 0.99], ["O", 0.9066, 0.987, 0.2354], ["O", 0.9981, 0.9994, 0.6558], ["O", 1.0, 0.3592, 0.5802], ["O", 0.5306, 0.6794, 0.6885], ["Ta", 0.0092, 0.2607, 0.0961], ["O", 0.2777, 0.2374, 0.135], ["N", 0.2647, 0.6773, 0.8462], ["Ta", 0.7509, 0.4158, 0.1377], ["N", 0.0551, 0.1846, 0.4696], ["Ta", 0.2186, 0.7904, 0.7241], ["O", 0.4013, 0.4992, 0.636], ["O", 0.0591, 0.7871, 0.7513], ["O", 0.3706, 0.011, 0.8956], ["O", 0.4102, 0.1351, 0.6906], ["O", 0.5892, 0.4694, 0.7861], ["Ta", 0.9437, 0.8999, 0.7707], ["Ta", 0.2815, 0.0938, 0.7799], ["Ta", 0.2906, 0.3334, 0.9848], ["Ta", 0.9657, 0.9863, 0.0719], ["O", 0.9881, 0.9181, 0.9264], ["Ta", 0.0686, 0.5265, 0.5475], ["O", 0.4002, 0.7634, 0.4753], ["O", 0.1922, 0.9616, 0.7667], ["N", 0.6712, 0.4791, 0.0221], ["O", 0.3111, 0.4265, 0.8545], ["O", 0.4879, 0.5904, 0.9443], ["Ta", 0.0134, 0.098, 0.3088], ["O", 0.8121, 0.0019, 0.8106], ["Ta", 0.5792, 0.5265, 0.6308], ["N", 0.9735, 0.2568, 0.2645]]}, "structure_after_r2scan": {"lattice_angstrom": [[11.725, -0.25, -0.128], [-0.25, 11.591, 0.253], [-0.128, 0.253, 11.786]], "sites_fractional": [["O", 0.2977, 0.6861, 0.1333], ["Ta", 0.48, 0.8576, 0.586], ["N", 0.2135, 0.6573, 0.6153], ["O", 0.3249, 0.1377, 0.3634], ["Ta", 0.3962, 0.1392, 0.5233], ["O", 0.3298, 0.9742, 0.1176], ["N", 0.302, 0.5998, 0.3702], ["Ta", 0.2417, 0.7317, 0.4446], ["O", 0.6362, 0.8776, 0.6285], ["O", 0.514, 0.2454, 0.4378], ["Ta", 0.3569, 0.4589, 0.4451], ["N", 0.4644, 0.0019, 0.5104], ["O", 0.0871, 0.8809, 0.1275], ["O", 0.7128, 0.8569, 0.3386], ["N", 0.1591, 0.4368, 0.6745], ["Ta", 0.3572, 0.6577, 0.9844], ["Ta", 0.1555, 0.2811, 0.5791], ["Ta", 0.8587, 0.8547, 0.3596], ["N", 0.3628, 0.4046, 0.2952], ["Ta", 0.5755, 0.1849, 0.0479], ["O", 0.7074, 0.2458, 0.1151], ["O", 0.1753, 0.4314, 0.4627], ["O", 0.893, 0.371, 0.0555], ["Si", 0.4192, 0.9511, 0.015], ["N", 0.0894, 0.0987, 0.1642], ["O", 0.5157, 0.171, 0.2003], ["O", 0.8534, 0.5322, 0.1956], ["O", 0.6913, 0.6436, 0.8634], ["O", 0.0879, 0.6538, 0.4255], ["O", 0.8022, 0.952, 0.0413], ["O", 0.6798, 0.4058, 0.5883], ["N", 0.8412, 0.7825, 0.722], ["Ta", 0.2647, 0.5435, 0.2129], ["N", 0.1066, 0.5338, 0.2109], ["N", 0.946, 0.4837, 0.413], ["N", 0.527, 0.4923, 0.4669], ["O", 0.7234, 0.6303, 0.6217], ["O", 0.8732, 0.7609, 0.4971], ["O", 0.2353, 0.8327, 0.3125], ["Ta", 0.9769, 0.5893, 0.2831], ["Ta", 0.7068, 0.9929, 0.9187], ["Ta", 0.6742, 0.7644, 0.7491], ["Si", 0.854, 0.6877, 0.6148], ["O", 0.3179, 0.3052, 0.5351], ["O", 0.5475, 0.0078, 0.0458], ["O", 0.4615, 0.2825, 0.9962], ["Ta", 0.3942, 0.2426, 0.2643], ["O", 0.9435, 0.9888, 0.4374], ["Ta", 0.1976, 0.9581, 0.2089], ["Ta", 0.6302, 0.3656, 0.436], ["O", 0.1684, 0.8649, 0.543], ["O", 0.1331, 0.338, 0.0297], ["O", 0.6579, 0.145, 0.912], ["O", 0.9517, 0.5947, 0.6314], ["O", 0.2314, 0.0962, 0.5565], ["O", 0.6219, 0.8658, 0.862], ["O", 0.1672, 0.2017, 0.7195], ["Ta", 0.2795, 0.5267, 0.7301], ["Ta", 0.0954, 0.0069, 0.5248], ["O", 0.2538, 0.1901, 0.916], ["O", 0.3737, 0.8525, 0.701], ["O", 0.3186, 0.4899, 0.0627], ["Si", 0.6086, 0.535, 0.9046], ["O", 0.9295, 0.7469, 0.2686], ["O", 0.9399, 0.1454, 0.0094], ["O", 0.7793, 0.2785, 0.4454], ["O", 0.6651, 0.4037, 0.2823], ["Ta", 0.9307, 0.3174, 0.4256], ["O", 0.1381, 0.0068, 0.3575], ["O", 0.4161, 0.8142, 0.991], ["O", 0.9032, 0.9873, 0.233], ["O", 0.0021, 0.9982, 0.6562], ["O", 0.9982, 0.3527, 0.5769], ["O", 0.5379, 0.6841, 0.6805], ["Ta", 0.0029, 0.2693, 0.0958], ["O", 0.2969, 0.2416, 0.1429], ["N", 0.2647, 0.6676, 0.8447], ["Ta", 0.7512, 0.4111, 0.1344], ["N", 0.0523, 0.1869, 0.4634], ["Ta", 0.2185, 0.7834, 0.7254], ["O", 0.401, 0.5002, 0.6327], ["O", 0.0616, 0.7831, 0.7624], ["O", 0.3833, 0.0216, 0.9004], ["O", 0.4021, 0.1441, 0.6898], ["O", 0.5792, 0.4666, 0.787], ["Ta", 0.9534, 0.8998, 0.7761], ["Ta", 0.283, 0.0958, 0.7888], ["Ta", 0.2947, 0.325, 0.9886], ["Ta", 0.965, 0.9924, 0.0719], ["O", 0.9981, 0.9316, 0.9291], ["Ta", 0.0674, 0.5248, 0.548], ["O", 0.4011, 0.7647, 0.4822], ["O", 0.2023, 0.9571, 0.7673], ["N", 0.6618, 0.4669, 0.0206], ["O", 0.3158, 0.4233, 0.8566], ["O", 0.4903, 0.5955, 0.9398], ["Ta", 0.0059, 0.1039, 0.3089], ["O", 0.8166, 0.994, 0.8101], ["Ta", 0.5794, 0.5253, 0.63], ["N", 0.9574, 0.2614, 0.2632]]}, "run_times": ["r²SCAN and HSE06 on the channel's crystal in our DFT code (4 atoms): 11 s on 16 vCPUs (Intel Xeon).", "melt, quench and vibrations of the glass with PET-MAD, 6 runs (100 atoms): 990 to 1,736 s each on 4 vCPUs (AMD EPYC, Intel Xeon).", "r²SCAN relaxation of the glass in our DFT code, 6 runs (100 atoms): 246 to 789 s each on 16 vCPUs (Intel Xeon).", "levels of the glass in our DFT code, once with HSE06 and twice with dielectric-dependent PBE0, 6 runs (100 atoms): 361 to 984 s each on 16 vCPUs (Intel Xeon).", "melt and quench of the insulator on the channel with PET-MAD, 10 runs (283 atoms): 893 to 1,478 s each on 16 vCPUs (AMD EPYC, Intel Xeon).", "r²SCAN relaxation of the stack in our DFT code, 10 runs (373 atoms): 427 to 1,465 s each on 16 vCPUs (Intel Xeon)."]}